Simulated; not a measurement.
{"formula": "Ru2O3F3", "space_group": "R-3", "property": "dielectric response", "method": {"name": "PBEsol+U (U = 3.5 eV on Ru) perturbation theory, at 0 K, in its magnetic order", "program": "dft", "known_error": "In our tests of PBEsol on magnetic insulators, nearly all with a U, the electronic permittivity was typically 17% above the measured one (17 crystals, whose mean errors ran from 5 to 40%), and the static one typically 15% off, mostly too high, and at worst by about 43% (19, many measured at room temperature), but no tested crystal had a moment on a 4d or 5d metal."}, "notes": ["The indices and the reflectance, at normal incidence, hold well below the gap and above the vibrations, and the polarisability is by Clausius and Mossotti's relation. A single permittivity is a mean over directions, and the single index and the reflectance follow from the mean electronic permittivity. The principal indices are listed lowest first, and the birefringence is their spread.", "Tensors have x along a and y in the plane of a and b.", "The listed frequencies are harmonic, at Γ and transverse, with each degenerate set given once. Stability away from Γ wasn't calculated.", "The static permittivity is for a cell that keeps its shape, so it leaves out any part from a piezoelectric strain.", "The remaining notes are on the crystal's structure and ground state.", "r²SCAN can choose the wrong magnetic order, or give one to a crystal that really has none."], "caution": "Some of these results are doubtful; see the notes after them.", "values": {"static_permittivity": 18.7, "electronic_permittivity": 11.7, "ionic_permittivity": 6.98, "refractive_index": 3.42, "principal_refractive_indices": [2.568, 3.588, 3.964], "birefringence": 1.396, "reflectance_below_the_gap": 0.3, "electronic_polarisability_Å3_per_formula_unit": 18.7, "static_permittivity_tensor": [[16.5, -0.8, 4.7], [-0.8, 17.8, 4.3], [4.7, 4.3, 21.7]], "electronic_permittivity_tensor": [[11.3, -1.4, 3.2], [-1.4, 11.6, 3.1], [3.2, 3.1, 12.3]], "born_charges_e": [{"site": "Ru1", "mean": 5.6, "tensor": [[4.78, -0.75, 1.93], [1.03, 5.76, 0.08], [-0.12, 1.83, 6.26]]}, {"site": "Ru2", "mean": 5.56, "tensor": [[4.64, 0.97, 0.75], [-0.15, 5.58, 0.58], [1.39, 2.18, 6.47]]}, {"site": "Ru3", "mean": 5.14, "tensor": [[4.32, 0.67, 1.47], [-0.43, 4.68, 1.09], [0.16, 0.07, 6.43]]}, {"site": "Ru4", "mean": 5.56, "tensor": [[5.22, -1.54, 0.26], [1.47, 4.98, 1.56], [1.64, -0.91, 6.47]]}, {"site": "O1", "mean": -2.03, "tensor": [[-3.54, 0.75, -0.87], [0.63, -1.3, 0.04], [-1.42, -0.12, -1.24]]}, {"site": "O2", "mean": -1.26, "tensor": [[0.01, -0.04, 0.03], [-0.78, -3.51, 0.3], [0.02, -1.9, -0.27]]}, {"site": "O3", "mean": -2.44, "tensor": [[-0.68, -0.27, -2.44], [-0.29, -0.63, -1.85], [-0.39, -0.37, -6.03]]}, {"site": "O4", "mean": -2.69, "tensor": [[-0.87, -0.22, -2.49], [0, -0.95, -2.17], [-0.32, -0.33, -6.24]]}, {"site": "O5", "mean": -1.54, "tensor": [[0.06, 0.05, 0.01], [-0.77, -3.56, -0.35], [-0.12, -1.68, -1.11]]}, {"site": "O6", "mean": -1.7, "tensor": [[-3.62, 0.67, 0.28], [0.48, -1.04, -0.19], [-1.62, 0.08, -0.44]]}, {"site": "F1", "mean": -1.73, "tensor": [[-4.08, -0.04, 0.04], [-0.06, -0.45, 0], [0.52, 0.13, -0.67]]}, {"site": "F2", "mean": -1.72, "tensor": [[-0.48, -0.05, -0.06], [-0.45, -4.03, 0.08], [-0.2, 0.46, -0.66]]}, {"site": "F3", "mean": -1.69, "tensor": [[-0.53, -0.17, 0.59], [-0.01, -0.62, 0.52], [0.06, 0.07, -3.9]]}, {"site": "F4", "mean": -1.62, "tensor": [[-0.53, -0.01, 0.51], [-0.11, -0.53, 0.34], [0.08, -0.08, -3.81]]}, {"site": "F5", "mean": -1.67, "tensor": [[-0.44, -0.01, 0], [-0.37, -3.98, 0.02], [0.07, 0.55, -0.58]]}, {"site": "F6", "mean": -1.78, "tensor": [[-4.27, -0.02, -0.01], [-0.19, -0.4, -0.06], [0.25, 0.03, -0.69]]}], "infrared_active_frequencies_cm-1": [97, 117, 140, 148, 149, 169, 189, 193, 202, 218, 223, 227, 231, 237, 240, 256, 258, 268, 272, 274, 283, 297, 305, 322, 327, 339, 350, 403, 414, 427, 440, 451, 454, 459, 464, 467, 469, 474, 483, 742, 767, 776, 795, 816, 850], "permittivity_that_each_adds": [0.02, 0.31, 0.01, 0.0, 0.0, 0.04, 0.01, 0.06, 0.02, 0.03, 0.08, 0.07, 0.17, 0.03, 0.04, 0.05, 0.01, 0.24, 0.02, 0.07, 0.13, 0.17, 0.53, 0.23, 0.31, 0.17, 0.08, 0.1, 0.06, 0.11, 0.14, 0.29, 0.03, 0.15, 0.25, 0.7, 0.04, 0.17, 0.52, 1.01, 0.32, 0.02, 0.0, 0.12, 0.05], "other_optical_frequencies_cm-1": [84, 85, 87, 93, 94, 95, 105, 145, 169, 173, 180, 200, 214, 218, 229, 243, 246, 257, 259, 264, 270, 276, 280, 282, 288, 305, 320, 328, 334, 354, 389, 414, 434, 444, 449, 456, 459, 464, 470, 473, 481, 490, 737, 766, 770, 792, 815, 835], "highest_polar_longitudinal_frequency_cm-1": 870}, "structure": {"cell": {"a": 10.445, "c": 12.703}, "sites": [["Ru", "6c", 0, 0, 0.2338], ["Ru", "18f", 0.0004, 0.4964, 0.2371], ["O", "18f", 0.025, 0.8609, 0.165], ["O", "18f", 0.0351, 0.7717, 0.4637], ["F", "18f", 0.0257, 0.8622, 0.6632], ["F", "18f", 0.0387, 0.7765, 0.9627]], "relaxed_in": "r²SCAN", "starting_structure": "a calculated one from the Alexandria database"}, "ground_state": {"method": "r²SCAN", "program": "dft", "energy_above_hull_meV_per_atom": 23, "magnetic_order": "antiferromagnetic"}, "notes_on_the_results": {"notes": ["Those differ slightly, which adds to the error of any difference between the runs, and can by itself fail a check.", "In r²SCAN the gap is under 0.3 eV, so the crystal was relaxed again in PBEsol+U, with a U of 3.5 eV on Ru. These results are for that crystal, and the structure that is given is the one from which it began. The new cell is 0.2% larger, with the space group P-1, and its gap on the k-mesh is 0.62 eV. Any axes, sites and symmetries in these results are that group's.", "The k-mesh may be coarse for the vibrations. It wasn't refined further, since a small error in their forces would change the static permittivity by under 4%.", "The least direct gap is only 0.73 eV in PBEsol+U, whose gaps are usually too narrow, so the electronic permittivity and the figures that grow with it may be too large. In our tests r²SCAN's ε∞ was 7% above measurement in GaAs, but 29% in Cu₂O, whose band edge has d states.", "Of the 6.98 that the ions add to the mean permittivity, 1.01 comes from the vibration at 742 cm⁻¹ (kinetic energy 93% O) and 0.70 from that at 467 cm⁻¹ (79% F and 12% O). The lowest vibration that adds 0.1 or more is at 117 cm⁻¹ (68% F and 30% O), and adds 0.31. The polar vibrations' mean frequency, weighted by what each adds and taken over inverse squares, is 312 cm⁻¹.", "The lowest optical vibration's kinetic energy is 66% Ru, 18% F and 16% O, and the highest one's 93% O.", "With so narrow a gap the electronic permittivity can be far off.", "The remaining notes are on the crystal's structure and ground state.", "In its magnetic order, a distortion strains the crystal by up to 0.4% and shifts atoms by up to 0.09 Å, which is averaged out in the structure that is given.", "Without a U, the gap in r²SCAN of a compound with moments on an open d shell can be several times too narrow.", "The ground state leaves out spin–orbit coupling, which is strong on Ru, and can change or remove the moments, and with them the order and any gap."]}, "run_times": {"this_property": ["PBEsol+U single point, 7 runs (32 atoms, spin-polarised): from 34 s to 79 s (both of those: 3×3×3 k-mesh) on 16 vCPUs, summing to 6.1 min.", "PBEsol+U search for the lowest filling of the orbitals (32 atoms, 8 k-points, spin-polarised, light settings): 12 min on 4 vCPUs (Intel Xeon).", "PBEsol+U single point (32 atoms, 3×3×3 k-mesh, spin-polarised): 27 s on 16 vCPUs (AMD EPYC).", "PBEsol+U relaxation (32 atoms, 48 k-points, spin-polarised, 14 steps): 2.2 min on 16 vCPUs (Intel Xeon).", "PBEsol+U single point with band energies, 2 runs (32 atoms, 96 k-points, spin-polarised): 1.9 min (bands at 37 k-points) and 4.0 min (bands at 148 k-points) on 16 vCPUs (Intel Xeon).", "PBEsol+U DFPT Γ-point phonons, permittivity and Born charges with their ground state (32 atoms, 96 k-points, further k-points of its own for the field's response, spin-polarised): 38 min on 16 vCPUs (Intel Xeon).", "Together these used 15 vCPU-hours."]}}